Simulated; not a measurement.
{"film": "organosilicate glass (SiCOH) with CH₂ as a quarter of its bridges", "gas": "H₂O", "method": "Plane-wave PAW DFT in VASP 6.6.1, at Γ, in fixed periodic cells with one neutral molecule or atom of the gas. The learned potential PET-MAD-S 1.6, with D3, proposed the sites and paths, and chose the optimiser's steps. Any structure here was then relaxed on r²SCAN+rVV10's own forces, with a cutoff of 400 eV and VASP's standard PAW datasets for most non-metals. Those settings also gave the vibrations, and leave multiple bonds such as N₂'s about 1% too long. Energies are single points at those structures, with more accurate datasets and a cutoff of 600 eV, in r²SCAN+rVV10, rev-vdW-DF2, PBE0-D3(BJ) and r²SCAN. The last lacks long-range dispersion, and any of them may prefer another site or path than the first's. Spin is assumed to be absent. Energies have no zero-point or thermal term, unless they say so.", "cells": "The film is modelled by 5 periodic cells, with no surface, which were chosen from 12 for a low energy and a wide gap. Each was built from chosen groups, with no dangling bond, by Wooten, Winer and Weaire's bond switching on our own rough springs, at a chosen 1.75 g/cm³, so its chemistry is assumed, and a deposited film has more defects. The learned potential PET-MAD-S 1.6 then relaxed each, with or without a brief anneal, and kept whichever of 50 or more local disturbances lowered it, and r²SCAN+rVV10 relaxed it to zero stress. This case tried 5 of them, with their atoms relaxed again in VASP.", "check_against_measurements": "This case has no verdict of its own. r²SCAN+rVV10's medians, with zero-point energy, were compared with measurements by marks that were set beforehand. For He, Ne, H₂, O₂, Ar and N₂ in plain, melt-quenched amorphous SiO₂ they're 0.07 eV from silica glass's heats of solution on average, and five bind too strongly. That passes the mark of 0.1 eV, but is 64% of their mean size, so it shows little more than that they're small. SiO₂ of ordinary density that was built by bond switching does the same.", "known_errors": "These are in r²SCAN+rVV10, with percentages of the values' mean size. A case's cells scatter by 0.12 eV (33%) on average, as a standard deviation, so a median of five is itself rough. In cells of 22 films, nearly all of light elements, eight k-points, relaxing at the final settings, or single points in a second code (our DFT code) each moved the value by at most 0.006 eV (under 2%) on average, as did eight copies of the cell with one molecule, in the learned potential. A harder search from another seed found a site more than 0.05 eV lower in 1 of 30 cells, by 0.38 eV (57% of that one).", "film_alone": {"atoms_in_a_cell": {"Si": 32, "C": 16, "O": 48, "H": 32}, "density_g_per_cm3": 1.84, "median_gap_at_Γ_eV": {"r²SCAN+rVV10": 5.43, "rev-vdW-DF2": 4.61, "PBE0-D3(BJ)": 7.08, "r²SCAN": 5.59}}, "definitions": "A cell's energy of solution is that of moving one molecule or atom from the vacuum to the lowest site found in that cell, and is negative where it binds. The gas has to stay whole, with no new covalent bond, though it may bind to a metal's ion, and H₂O, NH₃, HF and H₂ to any cation. The potential relaxed it from dozens of starts in each cell, and r²SCAN+rVV10 from the lowest few of those. A real film also has rare sites that cells so small lack, which could hold the first of a gas more tightly. The gas's vibrations are harmonic, with the film held. One whose force constant is negative or under 0.05 eV/Å² is listed as soft, and is raised to that wherever it's used. The film's strain energy is that of its atoms as they stand, with the gas taken away, minus the relaxed film's. Two of the film's atoms count as bonded up to 0.33 Å beyond their covalent radii's sum, but not a metal to a metal, Si or Ge, nor two cations that only share an edge. A bond is listed as broken or made only if their distance also changes by more than 0.5 Å.", "cells_with_a_value": 5, "free_gas_in_r²SCAN+rVV10": {"bonds_Å": [0.964, 0.965], "wavenumbers_per_cm": [1610, 3790, 3910]}, "median_energy_of_solution_eV": {"r²SCAN+rVV10": -0.57, "rev-vdW-DF2": -0.51, "PBE0-D3(BJ)": -0.53, "r²SCAN": -0.4}, "methods_with_dispersion_agree": {"on_the_sign": true, "spread_eV": 0.06, "as_a_percent_of_r²SCAN+rVV10's": 11}, "r²SCAN+rVV10's_median_with_the_gas's_zero-point_energy_eV": -0.48, "by_cell": {"cell 1": {"energy_above_the_free_gas_eV": {"r²SCAN+rVV10": -0.55, "rev-vdW-DF2": -0.51, "PBE0-D3(BJ)": -0.49, "r²SCAN": -0.38}, "r²SCAN+rVV10": {"zero-point_energy_above_the_free_gas's_eV": 0.08, "gas's_wavenumbers_per_cm": [70, 80, 130, 270, 480, 520, 1590, 3690, 3790], "gas's_bonds_Å": [0.97, 0.97], "nearest_contacts_Å": "H···O 2.09, H···O 2.18, H···H 2.48, O···H 2.54, H···H 2.65, H···Si 2.88", "gas's_Bader_charge": -0.01, "from_its_centre_to_the_untouched_film's_nearest_atom_Å": 2.52, "film's_largest_move_Å": "H 0.08", "film's_strain_energy_eV": 0.03, "film's_bonds_changed": "none", "gas's_atoms_from_its_centre_Å": "O 0.05 0.01 0.04; H -0.30 -0.86 -0.19; H -0.47 0.65 -0.48", "film's_atoms_within_4_Å_of_that_centre": "H -1.35 0.98 1.93; H 0.25 -0.89 -2.60; O -0.40 -2.94 -0.28; O -1.82 2.35 -0.70; H -1.95 -1.61 1.74; C -2.12 1.75 2.04; O -2.51 -0.60 -2.31; C -0.11 -1.87 -2.94; Si -2.93 1.87 0.41; O -3.52 0.43 -0.10; H 3.41 0.49 -1.18; Si 0.34 -3.21 -1.73; H 0.84 2.02 3.01; H 0.54 -0.91 3.57; Si -0.51 -3.52 1.25; C -1.82 -2.61 2.19; O 2.43 3.10 -0.41; O 0.96 -3.36 1.94"}}, "cell 2": {"energy_above_the_free_gas_eV": {"r²SCAN+rVV10": -0.53, "rev-vdW-DF2": -0.43, "PBE0-D3(BJ)": -0.47, "r²SCAN": -0.35}, "r²SCAN+rVV10": {"zero-point_energy_above_the_free_gas's_eV": 0.09, "gas's_wavenumbers_per_cm": [120, 140, 160, 360, 440, 500, 1600, 3670, 3770], "gas's_bonds_Å": [0.97, 0.971], "nearest_contacts_Å": "H···O 1.96, H···O 2.01, O···H 2.18, H···H 2.59, O···H 2.60, H···H 2.70", "gas's_Bader_charge": -0.01, "from_its_centre_to_the_untouched_film's_nearest_atom_Å": 2.19, "film's_largest_move_Å": "H 0.25", "film's_strain_energy_eV": 0.05, "film's_bonds_changed": "none", "gas's_atoms_from_its_centre_Å": "O 0.00 0.06 -0.02; H -0.40 -0.24 0.81; H 0.37 -0.72 -0.47", "film's_atoms_within_4_Å_of_that_centre": "H -1.63 0.62 -1.35; H -0.23 2.65 0.00; O -1.52 -0.61 2.37; O 0.89 -1.91 -2.00; H -1.90 -1.72 -1.55; H 1.38 -1.02 2.52; O 2.94 1.05 0.08; C -2.46 1.29 -1.63; O 1.49 1.86 2.20; O 1.65 1.93 -2.11; H -2.01 2.29 -1.64; O -3.43 -0.17 0.56; H -1.63 -3.10 -0.50; Si 2.98 1.16 -1.54; O 2.97 -0.39 -1.99; C -1.73 -2.80 -1.55; C 0.06 3.62 -0.44; H -2.28 2.66 1.20; C 1.00 -1.92 3.02; Si 2.80 2.09 1.28; H 1.14 -2.76 2.33; Si -3.14 -0.46 2.12; Si 2.09 -1.33 -2.93; Si -0.81 -1.74 3.33; Si -3.65 1.27 -0.22; H -1.24 -0.63 -3.66; Si -0.13 -3.15 -2.35"}}, "cell 3": {"energy_above_the_free_gas_eV": {"r²SCAN+rVV10": -0.59, "rev-vdW-DF2": -0.52, "PBE0-D3(BJ)": -0.55, "r²SCAN": -0.43}, "r²SCAN+rVV10": {"zero-point_energy_above_the_free_gas's_eV": 0.1, "gas's_wavenumbers_per_cm": [70, 130, 200, 430, 520, 580, 1630, 3640, 3730], "gas's_bonds_Å": [0.971, 0.973], "nearest_contacts_Å": "H···O 1.95, H···O 1.95, H···H 2.19, O···H 2.40, H···H 2.60, O···H 2.79", "gas's_Bader_charge": -0.02, "from_its_centre_to_the_untouched_film's_nearest_atom_Å": 2.26, "film's_largest_move_Å": "H 0.18", "film's_strain_energy_eV": 0.04, "film's_bonds_changed": "none", "gas's_atoms_from_its_centre_Å": "O -0.04 -0.04 0.04; H 0.46 -0.33 -0.74; H 0.12 0.92 0.10", "film's_atoms_within_4_Å_of_that_centre": "H 0.44 0.40 2.20; H -1.74 -1.18 -1.20; O 0.83 -0.84 -2.59; H -0.74 -2.06 1.83; O 0.47 2.75 0.66; H 0.62 2.11 -2.17; C 0.23 1.22 2.90; H -0.85 1.39 2.84; C -1.98 -1.40 -2.25; H -1.06 2.59 -1.92; Si -0.64 -0.76 -3.36; H 2.05 -1.84 2.20; Si 1.05 2.67 2.18; C -0.03 2.98 -2.03; O 3.11 0.29 -1.93; H -3.45 1.35 -0.57; H -2.89 -0.83 -2.49; Si 2.37 -0.61 -3.06; C -0.84 -2.75 2.67; Si 0.44 3.89 -0.52"}}, "cell 4": {"energy_above_the_free_gas_eV": {"r²SCAN+rVV10": -0.6, "rev-vdW-DF2": -0.56, "PBE0-D3(BJ)": -0.55, "r²SCAN": -0.43}, "r²SCAN+rVV10": {"zero-point_energy_above_the_free_gas's_eV": 0.07, "gas's_wavenumbers_per_cm": [60, 80, 150, 180, 330, 420, 1620, 3730, 3820], "gas's_bonds_Å": [0.969, 0.969], "nearest_contacts_Å": "H···O 2.20, H···O 2.27, O···H 2.29, H···O 2.55, O···H 2.75, H···Si 2.94", "gas's_Bader_charge": 0.0, "from_its_centre_to_the_untouched_film's_nearest_atom_Å": 2.35, "film's_largest_move_Å": "O 0.10", "film's_strain_energy_eV": 0.04, "film's_bonds_changed": "none", "gas's_atoms_from_its_centre_Å": "O 0.05 0.04 0.01; H -0.11 -0.86 0.34; H -0.71 0.21 -0.56", "film's_atoms_within_4_Å_of_that_centre": "H 1.11 1.78 1.05; H 1.43 -0.40 -2.32; O -1.34 -2.67 0.14; O -2.58 -0.18 -1.78; O 1.25 -3.01 0.20; C 1.20 2.48 1.90; H 2.27 1.13 -2.28; C 2.39 0.08 -2.56; O -1.50 3.11 0.90; O -1.75 -0.44 3.22; Si -0.14 -3.75 -0.16; O 0.70 0.43 3.70; O -3.56 -1.32 0.40; O -0.91 0.47 -3.70; Si -0.51 3.14 2.20; H 3.69 1.24 -0.08; O 3.07 0.47 2.46; Si 1.94 1.36 3.17; Si -2.83 -2.70 0.80"}}, "cell 5": {"energy_above_the_free_gas_eV": {"r²SCAN+rVV10": -0.57, "rev-vdW-DF2": -0.51, "PBE0-D3(BJ)": -0.53, "r²SCAN": -0.4}, "r²SCAN+rVV10": {"zero-point_energy_above_the_free_gas's_eV": 0.09, "gas's_wavenumbers_per_cm": [70, 120, 170, 340, 450, 560, 1630, 3660, 3760], "gas's_bonds_Å": [0.97, 0.973], "nearest_contacts_Å": "H···O 1.92, H···O 2.09, O···H 2.20, H···O 2.74, H···H 2.78, H···Si 2.86", "gas's_Bader_charge": -0.01, "from_its_centre_to_the_untouched_film's_nearest_atom_Å": 2.22, "film's_largest_move_Å": "H 0.11", "film's_strain_energy_eV": 0.04, "film's_bonds_changed": "none", "gas's_atoms_from_its_centre_Å": "O -0.01 0.00 -0.07; H -0.70 0.18 0.59; H 0.79 -0.13 0.47", "film's_atoms_within_4_Å_of_that_centre": "H -0.09 -1.96 -1.07; O -1.68 0.74 2.14; O 1.99 -0.45 2.15; H -0.53 -2.39 1.85; H 1.32 2.06 2.10; C 0.38 -2.82 -1.58; O 2.14 -2.52 0.58; O 2.10 1.65 -2.30; Si -1.02 2.20 2.59; O 3.55 0.30 -0.56; C 0.73 1.87 3.01; O 2.52 2.62 0.12; H -0.68 3.61 0.56; H -2.21 -2.99 -0.38; O 1.54 -0.71 -3.34; Si 1.33 0.20 3.51; Si 2.87 -1.77 1.79; Si 3.18 1.79 -1.12; Si 1.48 -3.68 -0.35"}}}, "run_times": ["r²SCAN+rVV10 relaxation and vibrations of the free gas, in VASP (3 atoms): 507 s on 16 vCPUs (Intel Xeon).", "single points in r²SCAN+rVV10, then rev-vdW-DF2, then r²SCAN, then PBE0-D3(BJ), in VASP, 16 runs (3 to 131 atoms): 158 to 1,498 s each on 16 vCPUs (AMD EPYC, Intel Xeon).", "r²SCAN+rVV10 relaxation of the film alone, in VASP, 9 runs (128 atoms): 177 to 987 s each on 16 vCPUs (AMD EPYC, Intel Xeon).", "the search for sites and paths with the learned potential PET-MAD-S 1.6, 5 runs (131 atoms): 4,352 to 10,079 s each on 16 vCPUs (AMD EPYC).", "r²SCAN+rVV10 relaxation of the gas at a site, in VASP, 20 runs (131 atoms): 203 to 501 s each on 16 vCPUs (AMD EPYC, Intel Xeon).", "r²SCAN+rVV10 search for the saddle at a top, in VASP, 22 runs (131 atoms): 349 to 1,904 s each on 16 vCPUs (AMD EPYC, Intel Xeon).", "r²SCAN+rVV10 relaxations from both sides of the highest top, in VASP, 5 runs (131 atoms): 964 to 2,168 s each on 16 vCPUs (AMD EPYC, Intel Xeon).", "single points in r²SCAN+rVV10, in VASP, 10 runs (128 atoms): 216 to 565 s each on 16 vCPUs (AMD EPYC, Intel Xeon).", "r²SCAN+rVV10 vibrations of the gas in the held film, in VASP, 10 runs (131 atoms): 834 to 2,196 s each on 16 vCPUs (AMD EPYC, Intel Xeon)."]}